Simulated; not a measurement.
{"formula": "C10H8Cl3NOS", "space_group": "P-1", "property": "relaxed structure and formation energy", "method": {"name": "r²SCAN+rVV10", "program": "dft", "known_error": "On molecular and organic crystals with hydrogen in our tests, none with a Hubbard U, it put 14 formation energies 0.1 eV per atom below their measured enthalpies, and made volumes 5% too small, on average. Its competing phases and elements may have used any of our builds. Put on one zero, their energies agreed within 0.13 meV per atom in nine of ten, but about one magnetic run in fifty ended in another state."}, "notes": ["The hull is built from a list of measured and predicted phases of these elements, in the same method. Most of those were relaxed by a learned potential and then loosely by DFT, which in a few left the potential's cell as it was.", "The formation energy leaves out zero-point energy, which matters with so much hydrogen.", "The cohesive energy is relative to free atoms, and not to free molecules.", "An organic compound can lie far above the hull and still keep, since its bonds change only over high barriers.", "The groups are judged by their atoms' distances, and leave out bonds to metals.", "A label such as C1 counts that element's sites, in the structure's order.", "The formation energy is relative to graphite, H₂ molecules, O₂ molecules, N₂ molecules, orthorhombic S₈ and Cl₂ molecules.", "Our list of phases has no other structure of this formula, so none was compared.", "In a crystal of molecules, the gap in r²SCAN+rVV10 was typically 35 to 45% narrower than by G₀W₀ in our tests."], "values": {"formation_energy_eV_per_atom": -0.137, "energy_above_hull_meV_per_atom": 295, "cohesive_energy_eV_per_atom": 4.74, "band_gap_eV": 3.41, "gap_is_direct": true, "least_direct_gap_eV": 3.41, "density_g_per_cm3": 1.71, "volume_Å3_per_atom": 12.03, "magnetic_order": "none", "covalent_groups_of_non_metals_per_formula_unit": {"C10H8Cl3NOS": 1}, "dimensions_of_bonding": 0, "is_polar": false, "nearest_neighbours_Å": {"C–H": 1.08, "C–O": 1.22, "C–N": 1.38, "C–C": 1.39, "C–Cl": 1.78, "C–S": 1.8}, "neighbours": {"C1": "1 O at 1.22 Å, 1 N at 1.38 Å and 1 C at 1.51 Å", "C2, C4, C6, C9 and C10": "1 H at 1.08 Å and 2 C at 1.39 Å (C–C–C 119 to 121°)", "C3": "2 H at 1.09 Å (109° apart), 1 C at 1.51 Å and 1 S at 1.80 Å (C–C–S 107°)", "C5": "2 C at 1.39 Å and 1 N at 1.43 Å", "C7": "1 H at 1.09 Å, 1 N at 1.44 Å, 1 C at 1.56 Å (N–C–C 113°) and 1 S at 1.82 Å", "C8": "1 C at 1.56 Å and 3 Cl at 1.78 Å", "H1, H2, H3, H4, H5, H6, H7 and H8": "1 C at 1.08 to 1.09 Å", "O": "1 C at 1.22 Å", "N": "3 C (1 at 1.38, 1 at 1.43 and 1 at 1.44 Å)", "S": "2 C at 1.80 and 1.82 Å (93° apart)", "Cl1, Cl2 and Cl3": "1 C at 1.78 Å"}, "lowest_mixture_of_other_formulas": [{"formula": "C", "share_of_atoms": 0.417}, {"formula": "(H3O)Cl", "space_group": "R3m", "share_of_atoms": 0.208, "formation_energy_eV_per_atom": -0.969, "structure_is_from": "the Materials Project"}, {"formula": "NH4(HCl)3Cl", "space_group": "R3c", "share_of_atoms": 0.167, "formation_energy_eV_per_atom": -0.674, "structure_is_by_analogy": true}, {"formula": "NH4Cl", "space_group": "P-43m", "share_of_atoms": 0.167, "formation_energy_eV_per_atom": -0.706, "structure_is_from": "the Materials Project"}, {"formula": "S", "share_of_atoms": 0.042}], "energy_above_that_mixture_meV_per_atom": 295}, "measured": ["Measured at 298 K: a = 6.197 Å, b = 9.578 Å, c = 10.854 Å, α = 103.13°, β = 91.32° and γ = 99.24° (Nuriye et al., Acta Crystallographica E, 2018; COD 2242665). The relaxed volume is 6.6% smaller. In the measured cell, the relaxed fractional coordinates put every atom but H within 0.20 Å of its measured place, and every H within 0.36 Å. A measured place of H is often rough, above all where it was found with X-rays, which hardly see H and put it too near the atom that it is bonded to.", "Measured: volume 12.88 Å³/atom (298 K, diffraction)."], "structure": {"cell": {"a": 6.143, "b": 9.407, "c": 10.396, "alpha": 102.57, "beta": 90.68, "gamma": 99.55}, "sites": [["C", "2i", 0.0538, 0.1377, 0.4267], ["C", "2i", 0.028, 0.0979, 0.8209], ["C", "2i", 0.059, 0.2806, 0.5272], ["C", "2i", 0.0722, 0.2406, 0.8987], ["C", "2i", 0.1886, 0.0457, 0.7388], ["C", "2i", 0.2767, 0.3294, 0.8979], ["C", "2i", 0.299, 0.8061, 0.6275], ["C", "2i", 0.3154, 0.72, 0.7381], ["C", "2i", 0.3946, 0.1336, 0.7376], ["C", "2i", 0.438, 0.2746, 0.8183], ["H", "2i", 0.0541, 0.7189, 0.0387], ["H", "2i", 0.1301, 0.9718, 0.177], ["H", "2i", 0.1102, 0.2654, 0.6233], ["H", "2i", 0.1773, 0.3685, 0.5007], ["H", "2i", 0.31, 0.4408, 0.9588], ["H", "2i", 0.4016, 0.6576, 0.1837], ["H", "2i", 0.4655, 0.8656, 0.6206], ["H", "2i", 0.52, 0.0947, 0.6733], ["O", "2i", 0.2034, 0.0661, 0.4186], ["N", "2i", 0.1381, 0.9031, 0.6519], ["S", "2i", 0.2174, 0.679, 0.4693], ["Cl", "2i", 0.0526, 0.6203, 0.7627], ["Cl", "2i", 0.4205, 0.843, 0.8901], ["Cl", "2i", 0.496, 0.4047, 0.3098]], "relaxed_in": "r²SCAN+rVV10", "before_relaxation": {"source": "a measured one from the Crystallography Open Database", "space_group": "P-1", "cell": {"a": 6.197, "b": 9.578, "c": 10.854, "alpha": 103.13, "beta": 91.32, "gamma": 99.24}, "sites": [["C", "2i", 0.043, 0.1352, 0.424], ["C", "2i", 0.0444, 0.0876, 0.8246], ["C", "2i", 0.0461, 0.2737, 0.5237], ["C", "2i", 0.0893, 0.2262, 0.9031], ["C", "2i", 0.1956, 0.043, 0.7395], ["C", "2i", 0.2836, 0.3162, 0.8989], ["C", "2i", 0.3059, 0.8068, 0.6298], ["C", "2i", 0.3226, 0.7231, 0.735], ["C", "2i", 0.3914, 0.1338, 0.7347], ["C", "2i", 0.4339, 0.2705, 0.8162], ["H", "2i", 0.0133, 0.7416, 0.0408], ["H", "2i", 0.0856, 0.9743, 0.1708], ["H", "2i", 0.0878, 0.2603, 0.6063], ["H", "2i", 0.1511, 0.3517, 0.505], ["H", "2i", 0.3127, 0.4086, 0.9526], ["H", "2i", 0.434, 0.6684, 0.1855], ["H", "2i", 0.4498, 0.8643, 0.6244], ["H", "2i", 0.4932, 0.1033, 0.6774], ["O", "2i", 0.1907, 0.0659, 0.415], ["N", "2i", 0.1467, 0.9032, 0.6528], ["S", "2i", 0.2237, 0.682, 0.4772], ["Cl", "2i", 0.0648, 0.6264, 0.7582], ["Cl", "2i", 0.4296, 0.8427, 0.88], ["Cl", "2i", 0.4957, 0.4027, 0.3117]]}}, "notes_on_the_results": {"notes": ["DFT reaches this structure both by itself and after a learned potential has taken the relaxation's first steps. No distortion of lower symmetry was looked for, except any that an order of spins or orbitals brings, so the crystal may be unstable against one.", "Its volume ends 7% smaller than in the measured structure from which it began. The calculation leaves out thermal and zero-point expansion.", "The strongest bonds, judged by their lengths, form separate C₁₀H₈ONSCl₃ groups, and the shortest contact between those is H–O at 2.10 Å. Between atoms other than H it is C–O at 3.03 Å.", "No moments survive from a start with parallel spins.", "The band gap is direct, at the zone-boundary point k = (0, 0.5, −0.5). Here k is in the reciprocal axes of the conventional cell."]}, "run_times": {"relaxation_and_ground_state": ["The learned potential PET-MAD, first guess at the structure, which DFT may not use (48 atoms): 33 s on 4 vCPUs (AMD EPYC).", "r²SCAN+rVV10 single point, 2 runs (48 atoms, 20 k-points, spin-polarised): 12 to 18 s each on 16 vCPUs.", "r²SCAN+rVV10 relaxation, 4 runs (48 atoms): from 16 s (12 k-points, 6 steps) to 33 s (20 k-points, 13 steps) on 16 vCPUs (Intel Xeon), summing to 96 s.", "r²SCAN+rVV10 single point with band energies, 2 runs (48 atoms, 20 k-points): 18 s (bands at 23 k-points) and 23 s (bands at 53 k-points) on 16 vCPUs (Intel Xeon).", "Together these used 47 vCPU-minutes."]}}